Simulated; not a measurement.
{"formula": "C11H15N3O3", "space_group": "P-1", "property": "refractive index and optical absorption", "method": {"name": "r²SCAN+rVV10 by independent particles, moved to HSE06's gap, without excitons, local fields, phonons or spin–orbit coupling", "program": "dft", "known_error": "In our tests on three crystals of molecules or rare-gas atoms the refractive index was 6 to 9% too high, partly because their relaxed cells are denser than the measured ones."}, "notes": ["Local fields, which are strong in a molecule or a molecular ion, would lower the index most along its bonds, and can halve the birefringence, though they hardly changed a carbonate's.", "The onsets rest on HSE06's gap, which is too narrow in such crystals, and leave out excitons, which lower a real edge and so take back much of that error, or reverse it. In our two tests, that gap lay 0.3 and 0.4 eV above the measured edge of absorption.", "The remaining notes are on the crystal's structure and ground state.", "In a crystal of molecules, the gap in r²SCAN+rVV10 was typically 35 to 45% narrower than by G₀W₀ in our tests."], "structure": {"cell": {"a": 6.797, "b": 7.472, "c": 12.795, "alpha": 89.12, "beta": 74.72, "gamma": 64.46}, "sites": [["C", "2i", 0.0953, 0.1255, 0.1424], ["C", "2i", 0.1354, 0.2529, 0.6856], ["C", "2i", 0.1514, 0.1988, 0.4976], ["C", "2i", 0.2322, 0.0491, 0.6937], ["C", "2i", 0.2397, 0.2675, 0.9871], ["C", "2i", 0.2505, 0.989, 0.5063], ["C", "2i", 0.2908, 0.9155, 0.604], ["C", "2i", 0.303, 0.8611, 0.413], ["C", "2i", 0.3926, 0.3583, 0.9322], ["C", "2i", 0.3919, 0.238, 0.143], ["C", "2i", 0.3931, 0.6966, 0.6122], ["H", "2i", 0.0215, 0.4746, 0.5881], ["H", "2i", 0.0653, 0.7535, 0.8101], ["H", "2i", 0.0622, 0.0452, 0.0841], ["H", "2i", 0.0925, 0.331, 0.8365], ["H", "2i", 0.1722, 0.0253, 0.1982], ["H", "2i", 0.2603, -0.0014, 0.7703], ["H", "2i", 0.2683, 0.6405, 0.6129], ["H", "2i", 0.3108, 0.5162, 0.9643], ["H", "2i", 0.3658, 0.3926, 0.1453], ["H", "2i", 0.3423, 0.2067, 0.2267], ["H", "2i", 0.4165, 0.3474, 0.8446], ["H", "2i", 0.447, 0.6611, 0.6858], ["H", "2i", 0.4282, 0.8612, 0.8951], ["H", "2i", 0.4414, 0.7118, 0.0526], ["H", "2i", 0.4597, 0.3845, 0.4577], ["O", "2i", 0.0713, 0.3922, 0.7649], ["O", "2i", 0.1087, 0.2754, 0.4139], ["O", "2i", 0.1023, 0.2515, 0.9428], ["N", "2i", 0.1029, 0.3203, 0.5903], ["N", "2i", 0.2494, 0.2063, 0.0849], ["N", "2i", 0.3438, 0.7568, 0.336]], "relaxed_in": "r²SCAN+rVV10", "starting_structure": "a measured one from the Crystallography Open Database"}, "values": {"refractive_index_at_long_wavelengths": 1.72, "electronic_permittivity": 2.94, "refractive_index_at_589_nm": 1.76, "refractive_index_at_589_nm_by_polarisation": {"at 19° from a": 1.53, "at 34° from b": 1.75, "at 25° from c": 1.97}, "birefringence_at_long_wavelengths": 0.37, "birefringence_at_589_nm": 0.439, "abbe_number": 19, "onset_of_direct_absorption_at_1_per_μm_eV": 3.87, "onset_above_band_gap_eV": 0.08, "onset_of_direct_absorption_at_10_per_μm_eV": 4.1, "direct_absorption_at_589_nm_per_μm": 0, "efficiency_of_an_ideal_solar_cell_0.5_μm_thick_by_direct_absorption_percent": 0.2}, "ground_state": {"method": "r²SCAN+rVV10", "program": "dft", "energy_above_hull_meV_per_atom": 161, "magnetic_order": "none"}, "notes_on_the_results": {"notes": ["Every transition is moved up by 0.74 eV, which makes the least direct gap 3.80 eV, as in HSE06. That is also its band gap.", "The transition across r²SCAN+rVV10's least direct gap, at Γ, is forbidden or nearly so: its Kane energy 2|p|²/m is under 0.01 eV. The first transition at that point whose mean Kane energy is 1 eV or more lies 0.34 eV higher.", "Some polarisation reaches 1 per μm at 3.83 eV, and each has done so by 4.14 eV. But they don't all reach it at once until 5.98 eV.", "Up to 11 eV, the mean ε₂, smoothed by 0.1 eV, has 6 peaks, of which the lowest in energy and the most prominent are 4.2 at 4.2 eV, 2.0 at 5.3 eV, 2.9 at 6.3 eV and 3.2 at 9.0 eV.", "The remaining notes are on the crystal's structure and ground state.", "Its volume ends 7% smaller than in the measured structure from which it began. The calculation leaves out thermal and zero-point expansion."]}, "run_times": {"this_property": ["HSE06 single point with band energies (64 atoms, 12 k-points, bands at 6 k-points): 16 s on 16 vCPUs (AMD EPYC).", "r²SCAN+rVV10 single point with independent-particle optics (64 atoms, 32 k-points, 236 bands, k·p interpolation between the k-points): 65 s on 16 vCPUs (Intel Xeon).", "r²SCAN+rVV10 single point with independent-particle optics (64 atoms, 32 k-points, 1 k-point for the optics, 87 empty bands): 40 s on 16 vCPUs (Intel Xeon).", "Together these used 32 vCPU-minutes."]}}